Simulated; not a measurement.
{"formula": "Ga2SiF6", "space_group": "Pnnm", "property": "band gap", "method": {"name": "HSE06, without phonons or spin–orbit coupling, but for the values that name the coupling", "program": "dft"}, "notes": ["Coordinates of k are in the reciprocal axes of the conventional cell."], "values": {"band_gap_eV": 4.96, "gap_type": "indirect", "valence_top_at": "zone-boundary point k = (0, 0.5, 0.5)", "conduction_bottom_at": "zone-boundary point k = (0.5, 0, 0.5)", "least_direct_gap_eV": 5.07, "least_direct_gap_at": "zone-boundary point k = (0.5, 0, 0.5)", "band_gap_with_spin_orbit_eV": 4.94}, "structure": {"cell": {"a": 7.27, "b": 7.873, "c": 5.353}, "sites": [["Ga", "4g", 0.4263, 0.2182, 0], ["Si", "2a", 0, 0, 0], ["F", "4g", 0.1108, 0.1902, 0], ["F", "8h", 0.1457, 0.9284, 0.2245]], "relaxed_in": "r²SCAN", "starting_structure": "a calculated one from the Alexandria database"}, "ground_state": {"method": "r²SCAN", "program": "dft", "energy_above_hull_meV_per_atom": 104, "band_gap_eV": 4.31, "magnetic_order": "none"}, "notes_on_the_results": {"notes": ["The gap with spin–orbit coupling is HSE06's, less the 0.02 eV that the coupling takes from the gap in r²SCAN on this structure.", "The remaining notes are on the crystal's structure and ground state.", "The crystal's relaxation began in space group P2_1/c with 18 atoms in the primitive cell, and ended within 0.03 Å of the higher symmetry of space group Pnnm."], "on_the_method": {"known_error": "In our tests on ten ionic halides to which it gave 4 to 6 eV, HSE06 was 1.1 to 2.6 eV narrower than the measured band gap."}}, "run_times": {"this_property": ["HSE06 single point with band energies (18 atoms, 16 k-points, bands at 3 k-points): 15 s on 16 vCPUs (AMD EPYC).", "r²SCAN+SOC single point with band energies (18 atoms, 36 k-points, with a search for the band edges over many further k-points): 12 s on 16 vCPUs (AMD EPYC).", "Together these used 7.2 vCPU-minutes.", "Of these, the runs added for a study of the band edges with spin–orbit coupling (methods run: r²SCAN+SOC) used 3.2 vCPU-minutes.", "A calculation may also rest on runs that weren't added for it."]}}